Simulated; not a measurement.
{"series": "Guests making the same hops into vacancies of amorphous TaB₂, in which only the guest changes", "guest": "Hf", "host": "amorphous TaB₂", "what": "One Hf atom on a site of Ta, hopping into a vacancy of that site's element beside it. A real glass needn't diffuse by vacancies, which can close up, above all when it's warm.", "method": "Plane-wave PAW DFT in our DFT code, in neutral cells at the host's own lattice, with a Gaussian smearing of 0.1 eV and no vibrational terms. r²SCAN relaxed the atoms to about 0.025 eV/Å, and ran climbing-image elastic bands to 0.06, at the one k-point (¼, ¼, ¼) and without the program's default test that a top has only one unstable direction. Its energies are single points with a search for lower electronic states, on a shifted 2×2×2 mesh, with a smooth cutoff centred on 510 eV, and are extrapolated to no smearing. PBEsol and RPBE have the same structures, scaled to the host's volume in that functional, with no relaxation or search of their own, so a very low barrier can come out negative. They start from r²SCAN's state, or for a foreign guest from V to Ni afresh, with a moment on it.", "search": "The learned potential PET-MAD-S 1.6 tried 24 random vacancies, each with up to three of its nearest like atoms. 24 stayed open at both ends of a hop with a barrier, and each took its easiest such hop. r²SCAN ran 12 of them for the host's own atom, and these are among those that it confirmed. So they aren't a fair sample of all its sites, and probably favour that atom over a guest. A guest starts from that atom's band. The potential also relaxed three bowed paths for it, and r²SCAN ran the lowest that went another way, if that was about as low. Other neighbours' hops, and the vacancy's way back round the guest, weren't tried.", "definitions": "The substitution energy is that of exchanging a host atom for the guest, with both elements as reservoirs. It and the binding count from any lower state to which the host relaxed once its atom was put back (host_settled_by_eV). A vacancy's formation energy is against its own element too. The binding is positive where the guest makes the vacancy cheaper to form. The barrier is the path's top over its start. The activation over the host's own atom is the guest's barrier, less that atom's on the same hop and less the binding. An element's reference is its crystal, relaxed in each functional: hexagonal close-packed Hf; body-centred cubic Ta. A rate is (kT/h) exp(−barrier/kT), with that prefactor assumed, for a guest that is already at the start. It ignores the hop back, and so is no rate of diffusion. Neighbours lie within 0.45 Å of the sum of the two covalent radii. Charges and volumes are Bader's, and are null where the program warned of unstable basins at or beside the guest, and for Be, whose charges proved erratic. Moments are Hirshfeld's, and in a host that is otherwise no magnet a small one on the cell alone may be an artefact. atoms_near lists those within 3.6 Å of the guest, by their x, y and z from it in Å. band is at the one k-point, and gives each image's distance of the guest from its start in Å, and its energy in eV. Of the other bands, an unfinished one was usually stopped as too high, so its top is no saddle, and one to no well ends under 0.05 eV below its top. band's_warnings are the program's own codes. estimated_change_at_a_relaxed_volume_eV comes from the pressures and the bulk modulus, and isn't included in any value.", "lab_check": "This sort of host hasn't been checked. In metallic glasses, changes between guests in the main method's mean activation over the host's own atom missed those in measured activation energies of diffusion by 105% of their size.", "known_errors": "Sites differ, and one guest's barriers in one host scatter by a median 60% of their mean. A missed path leaves a barrier too high. Twice as many bowed paths from another seed moved 48 barriers by a mean of 0.000 eV (0.0% of their mean size). Going from the one k-point to the mesh moved 1309 barriers of voids and vacancies by a mean of 0.05 eV (5% of their mean size), and a 3×3×3 mesh then moved 16 voids' barriers by a mean of 0.02 eV (1% of their mean size). VASP's r²SCAN, on the same structures, differed from 23 barriers by a mean of 0.005 eV (0.5% of their mean size). The test of a top's order left 13 voids' barriers unchanged, 12 of them in metallic glasses. Three more, in trial cells of nitrides, gave no comparison, as the repeat found a lower start. No larger cell was tried.", "the_host": {"cells": "3 periodic cells with no surface, chosen from four or five for a low energy and no strong Bragg peak, though so small a cell can be partly ordered or demixed. Learned potentials quenched them from the melt (NEP89, under 1 GPa, at about 40 K/ps). The learned PET-MAD-S 1.6 annealed each briefly and kept whichever of 520 or more local disturbances, swaps of unlike atoms among them, lowered it, and r²SCAN relaxed it to about zero stress. Such a glass can still settle further, and a deposited film can be more porous, less pure or crystalline.", "atoms_in_a_cell": {"B": 80, "Ta": 40}, "in_r²SCAN_without_spin": {"density_g_cm3": 11.28, "one_cell's_rough_bulk_modulus_GPa": 250, "states_at_the_Fermi_level_per_eV_and_atom": 0.24, "mean_Bader_charges_e": {"B": -0.72, "Ta": 1.44}}}, "over_the_hops": {"on_Ta_sites": {"substitution_energy_eV": {"count": 4, "mean": {"r²SCAN": -0.55, "PBEsol": -0.52, "RPBE": -0.45}, "r²SCAN's_range": [-0.81, 0.02], "r²SCAN's_standard_error": 0.2, "methods'_agreement_beyond_0.05_eV": {"on_each_member's_sign": {"agree": 3, "disagree": 0, "too_close_to_tell": 1}, "on_each_pair's_order": {"agree": 5, "disagree": 0, "too_close_to_tell": 1}}}, "binding_to_the_vacancy_eV": {"count": 4, "mean": {"r²SCAN": 0.16, "PBEsol": 0.14, "RPBE": 0.15}, "r²SCAN's_range": [-0.06, 0.49], "r²SCAN's_standard_error": 0.12, "methods'_agreement_beyond_0.05_eV": {"on_each_member's_sign": {"agree": 3, "disagree": 0, "too_close_to_tell": 1}, "on_each_pair's_order": {"agree": 6, "disagree": 0}}}, "barrier_eV": {"count": 4, "mean": {"r²SCAN": 1.85, "PBEsol": 1.89, "RPBE": 1.78}, "r²SCAN's_range": [0.67, 2.7], "r²SCAN's_standard_error": 0.43, "methods'_agreement_beyond_0.05_eV": {"on_each_member's_sign": {"agree": 4, "disagree": 0}, "on_each_pair's_order": {"agree": 6, "disagree": 0}}}, "activation_over_the_host's_own_atom_eV": {"count": 4, "mean": {"r²SCAN": -0.2, "PBEsol": -0.21, "RPBE": -0.2}, "r²SCAN's_range": [-0.91, 0.19], "r²SCAN's_standard_error": 0.25, "methods'_agreement_beyond_0.05_eV": {"on_each_member's_sign": {"agree": 3, "disagree": 0, "too_close_to_tell": 1}, "on_each_pair's_order": {"agree": 6, "disagree": 0}}}}}, "hops": [{"hop": 1, "cell": 1, "between_sites_of": "Ta", "barrier_eV": {"r²SCAN": 2.12, "PBEsol": 2.32, "RPBE": 2.05}, "end_over_start_eV": {"r²SCAN": 0.17, "PBEsol": 0.33, "RPBE": 0.19}, "substitution_energy_eV": {"r²SCAN": -0.81, "PBEsol": -0.77, "RPBE": -0.7}, "binding_to_the_vacancy_eV": {"r²SCAN": 0.04, "PBEsol": 0.01, "RPBE": 0.03}, "activation_over_the_host's_own_atom_eV": {"r²SCAN": 0.19, "PBEsol": 0.15, "RPBE": 0.16}, "barrier_of_the_host's_own_atom_eV": {"r²SCAN": 1.9, "PBEsol": 2.16, "RPBE": 1.85}, "vacancy's_formation_energy_with_no_guest_eV": {"r²SCAN": 2.58, "PBEsol": 2.84, "RPBE": 2.42}, "log10_of_the_hop's_rate_per_s": {"100 °C": {"r²SCAN": -15.7, "PBEsol": -18.4, "RPBE": -14.7, "spread": 3.7}, "400 °C": {"r²SCAN": -2.7, "PBEsol": -4.2, "RPBE": -2.2, "spread": 2.0}}, "in_r²SCAN": {"with_no_vacancy": {"distance_from_the_site_Å": 0.0, "neighbours": {"B": {"count": 11, "shortest_Å": 2.37, "mean_Å": 2.61}, "Ta": {"count": 8, "shortest_Å": 2.95, "mean_Å": 3.14}}, "charge_e": 1.65, "volume_Å³": 12.1, "moment_μB": 0.0}, "at_the_start": {"neighbours": {"B": {"count": 11, "shortest_Å": 2.38, "mean_Å": 2.6}, "Ta": {"count": 7, "shortest_Å": 2.95, "mean_Å": 3.16}}, "charge_e": 1.71, "volume_Å³": 12.4, "moment_μB": 0.0, "atoms_near": "B 1.94 -1.37 0.15; B 1.32 2.04 0.24; B -1.37 -1.93 0.69; B 1.28 -1.23 1.72; B -0.43 -1.42 2.02; B 1.22 -1.81 -1.34; B -0.18 2.32 1.09; B 0.12 0.71 -2.61; B -1.82 1.99 0.59; B -2.54 -1.18 -0.32; B 1.06 -0.71 -2.64; Ta -0.97 -1.96 -1.98; Ta -0.51 2.60 -1.32; Ta 0.41 0.63 3.02; Ta 2.94 0.51 1.07; Ta 2.24 1.46 -1.77; Ta -2.74 0.72 -1.57; Ta 0.53 -3.38 0.70"}, "at_the_top": {"neighbours": {"B": {"count": 8, "shortest_Å": 2.3, "mean_Å": 2.54}, "Ta": {"count": 6, "shortest_Å": 2.84, "mean_Å": 3.3}}, "charge_e": 1.6, "volume_Å³": 14.1, "moment_μB": 0.0, "atoms_near": "B -0.64 2.21 -0.05; B -0.17 -2.32 0.00; B 0.78 -1.83 1.34; B -1.41 -1.63 -1.11; B 1.03 2.20 0.38; B -2.18 1.20 -0.04; Ta -1.59 0.41 -2.31; Ta 1.65 0.26 2.36; B 2.42 1.58 -0.43; B 2.43 -1.54 0.97; Ta 0.72 2.17 -2.02; B -1.90 -2.39 0.35; B 0.04 -1.48 2.88; B -1.89 2.59 -1.09; Ta 0.26 -2.23 -2.63; B 3.09 -1.71 -0.56"}, "moving_most_across_the_top": "the guest", "at_the_end": {"neighbours": {"B": {"count": 10, "shortest_Å": 2.36, "mean_Å": 2.5}, "Ta": {"count": 6, "shortest_Å": 2.99, "mean_Å": 3.22}}, "charge_e": 1.75, "volume_Å³": 12.3, "moment_μB": 0.0}, "jump_Å": 2.86, "neighbours_left_behind": 12, "other_atoms_that_moved_over_1_Å": [], "band": [[0.0, 0.0], [0.3, 0.45], [0.9, 1.52], [1.4, 1.97], [1.8, 1.88], [2.2, 1.28], [2.6, 0.46], [2.9, 0.18]], "moved_with_spin": false, "rise_in_the_cell's_pressure_from_start_to_top_GPa": 1.42, "estimated_change_at_a_relaxed_volume_eV": {"barrier": 0.01}}}, {"hop": 2, "cell": 1, "between_sites_of": "Ta", "barrier_eV": {"r²SCAN": 2.7, "PBEsol": 2.71, "RPBE": 2.58}, "end_over_start_eV": {"r²SCAN": 0.25, "PBEsol": 0.22, "RPBE": 0.26}, "substitution_energy_eV": {"r²SCAN": -0.79, "PBEsol": -0.69, "RPBE": -0.67}, "binding_to_the_vacancy_eV": {"r²SCAN": 0.18, "PBEsol": 0.17, "RPBE": 0.16}, "activation_over_the_host's_own_atom_eV": {"r²SCAN": 0.13, "PBEsol": 0.05, "RPBE": 0.1}, "barrier_of_the_host's_own_atom_eV": {"r²SCAN": 2.4, "PBEsol": 2.49, "RPBE": 2.32}, "vacancy's_formation_energy_with_no_guest_eV": {"r²SCAN": 2.21, "PBEsol": 2.64, "RPBE": 2.1}, "log10_of_the_hop's_rate_per_s": {"100 °C": {"r²SCAN": -23.6, "PBEsol": -23.6, "RPBE": -22.0, "spread": 1.6}, "400 °C": {"r²SCAN": -7.1, "PBEsol": -7.1, "RPBE": -6.2, "spread": 0.9}}, "in_r²SCAN": {"with_no_vacancy": {"distance_from_the_site_Å": 0.1, "neighbours": {"B": {"count": 12, "shortest_Å": 2.31, "mean_Å": 2.52}, "Ta": {"count": 8, "shortest_Å": 3.02, "mean_Å": 3.29}}, "charge_e": 1.73, "volume_Å³": 11.4, "moment_μB": 0.0}, "at_the_start": {"neighbours": {"B": {"count": 12, "shortest_Å": 2.3, "mean_Å": 2.53}, "Ta": {"count": 7, "shortest_Å": 3.04, "mean_Å": 3.36}}, "charge_e": 1.81, "volume_Å³": 11.7, "moment_μB": 0.0, "atoms_near": "B 1.05 1.98 0.54; B 1.46 -1.49 -1.14; B 0.92 1.11 1.92; B -0.16 -2.14 -1.09; B 0.21 2.27 -0.82; B -2.43 0.36 0.04; B 0.37 -0.35 2.42; B -2.15 -0.73 1.31; B 0.82 1.32 -2.12; B -0.77 -1.61 1.95; B 2.09 0.08 -1.78; B 2.47 1.06 1.02; Ta -1.72 1.65 -1.88; Ta 1.28 -2.43 1.34; B -1.41 -0.28 2.79; Ta 0.17 -0.71 -3.06; Ta -2.31 -1.51 -1.80; B -2.85 1.98 0.26; Ta 3.39 -0.83 -0.01; Ta -1.83 -3.04 0.52"}, "at_the_top": {"neighbours": {"B": {"count": 9, "shortest_Å": 2.15, "mean_Å": 2.37}, "Ta": {"count": 6, "shortest_Å": 2.94, "mean_Å": 3.44}}, "charge_e": 1.77, "volume_Å³": 12.3, "moment_μB": 0.0, "atoms_near": "B -1.89 -0.62 -0.82; B 1.90 0.21 1.12; B 2.00 1.06 -0.31; B -1.54 -1.65 0.59; B 1.18 -1.20 1.65; B 1.03 1.39 -1.61; B -0.67 -1.12 2.02; B -2.24 1.06 -0.57; B -0.04 -2.43 1.16; Ta -0.92 0.84 -2.66; Ta 0.40 0.69 2.95; B 1.54 2.73 -0.72; Ta -2.56 0.22 1.93; B -1.16 2.19 2.07; B 1.65 0.50 -2.92; B 3.40 0.29 0.24; B 0.60 -2.90 -1.74; B 2.19 -2.19 -1.81; B -2.07 2.48 -1.57"}, "moving_most_across_the_top": "the guest", "at_the_end": {"neighbours": {"B": {"count": 11, "shortest_Å": 2.33, "mean_Å": 2.54}, "Ta": {"count": 7, "shortest_Å": 2.96, "mean_Å": 3.2}}, "charge_e": 1.77, "volume_Å³": 11.8, "moment_μB": 0.0}, "jump_Å": 2.63, "neighbours_left_behind": 14, "other_atoms_that_moved_over_1_Å": [], "band": [[0.0, 0.0], [0.3, 0.4], [0.8, 1.69], [1.4, 2.68], [1.8, 2.14], [2.2, 0.92], [2.4, 0.36], [2.6, 0.21]], "moved_with_spin": false, "rise_in_the_cell's_pressure_from_start_to_top_GPa": 0.8, "estimated_change_at_a_relaxed_volume_eV": {"barrier": 0.0}}}, {"hop": 3, "cell": 2, "between_sites_of": "Ta", "barrier_eV": {"r²SCAN": 1.91, "PBEsol": 1.95, "RPBE": 1.87}, "end_over_start_eV": {"r²SCAN": -0.52, "PBEsol": -0.56, "RPBE": -0.47}, "substitution_energy_eV": {"r²SCAN": -0.64, "PBEsol": -0.63, "RPBE": -0.54}, "binding_to_the_vacancy_eV": {"r²SCAN": -0.06, "PBEsol": -0.08, "RPBE": -0.05}, "activation_over_the_host's_own_atom_eV": {"r²SCAN": -0.22, "PBEsol": -0.24, "RPBE": -0.22}, "barrier_of_the_host's_own_atom_eV": {"r²SCAN": 2.2, "PBEsol": 2.27, "RPBE": 2.14}, "vacancy's_formation_energy_with_no_guest_eV": {"r²SCAN": 2.17, "PBEsol": 2.62, "RPBE": 2.06}, "log10_of_the_hop's_rate_per_s": {"100 °C": {"r²SCAN": -12.9, "PBEsol": -13.4, "RPBE": -12.3, "spread": 1.1}, "400 °C": {"r²SCAN": -1.2, "PBEsol": -1.4, "RPBE": -0.8, "spread": 0.6}}, "in_r²SCAN": {"with_no_vacancy": {"distance_from_the_site_Å": 0.1, "neighbours": {"B": {"count": 11, "shortest_Å": 2.19, "mean_Å": 2.51}, "Ta": {"count": 8, "shortest_Å": 3.01, "mean_Å": 3.23}}, "charge_e": 1.7, "volume_Å³": 11.5, "moment_μB": 0.0}, "at_the_start": {"neighbours": {"B": {"count": 11, "shortest_Å": 2.19, "mean_Å": 2.51}, "Ta": {"count": 7, "shortest_Å": 3.05, "mean_Å": 3.25}}, "charge_e": 1.73, "volume_Å³": 11.9, "moment_μB": 0.0, "atoms_near": "B -0.15 0.68 2.08; B -1.62 -0.68 -1.53; B 1.57 1.02 1.46; B 2.09 -0.29 -1.20; B 1.14 1.09 -1.88; B -0.89 -1.02 2.06; B 2.44 -0.18 0.55; B -1.33 1.73 1.32; B -0.03 -2.30 1.29; B 0.42 2.52 -0.94; B -1.20 2.64 -0.18; Ta 0.55 -1.14 -2.77; Ta -1.13 1.57 -2.38; Ta -2.12 -2.33 0.35; Ta 1.58 -1.00 2.58; B -2.90 0.40 -1.28; Ta -2.93 0.23 1.59; B -1.41 -2.32 -2.01; Ta 2.83 1.99 -0.42; Ta 0.46 3.12 1.49; B 1.00 1.23 3.15"}, "at_the_top": {"neighbours": {"B": {"count": 10, "shortest_Å": 2.15, "mean_Å": 2.63}, "Ta": {"count": 5, "shortest_Å": 2.69, "mean_Å": 3.2}}, "charge_e": 1.68, "volume_Å³": 13.0, "moment_μB": 0.0, "atoms_near": "B -0.81 -0.85 1.80; B 1.59 1.43 -0.99; B -0.58 -1.76 -1.64; B 1.86 1.47 0.76; B -2.04 0.99 -1.17; B -1.93 -0.64 -1.66; Ta 0.00 0.58 -2.63; B -1.52 0.58 2.29; B 2.09 0.05 -2.01; B 0.50 -1.76 2.33; B 2.68 0.11 1.34; Ta -2.83 -0.77 0.68; Ta 0.94 0.63 2.84; B 2.05 -1.35 1.91; B -0.87 2.24 2.00; B 0.85 2.58 1.58; B 0.60 2.76 -1.57; B 0.30 -3.18 -0.98; B 3.05 -1.39 0.45; Ta -1.09 -3.04 1.03; B 3.03 -1.34 -1.30"}, "moving_most_across_the_top": "the guest", "at_the_end": {"neighbours": {"B": {"count": 11, "shortest_Å": 2.34, "mean_Å": 2.48}, "Ta": {"count": 7, "shortest_Å": 2.98, "mean_Å": 3.27}}, "charge_e": 1.75, "volume_Å³": 11.9, "moment_μB": 0.0}, "jump_Å": 2.96, "neighbours_left_behind": 12, "other_atoms_that_moved_over_1_Å": [], "band": [[0.0, 0.0], [0.1, 0.07], [0.5, 0.51], [1.1, 1.42], [1.8, 1.87], [2.3, 1.13], [2.8, -0.27], [3.0, -0.49]], "moved_with_spin": false, "rise_in_the_cell's_pressure_from_start_to_top_GPa": 0.21, "estimated_change_at_a_relaxed_volume_eV": {"barrier": 0.0}}}, {"hop": 4, "cell": 3, "between_sites_of": "Ta", "barrier_eV": {"r²SCAN": 0.67, "PBEsol": 0.6, "RPBE": 0.62}, "end_over_start_eV": {"r²SCAN": -0.57, "PBEsol": -0.63, "RPBE": -0.54}, "substitution_energy_eV": {"r²SCAN": 0.02, "PBEsol": 0.02, "RPBE": 0.09}, "binding_to_the_vacancy_eV": {"r²SCAN": 0.49, "PBEsol": 0.45, "RPBE": 0.46}, "activation_over_the_host's_own_atom_eV": {"r²SCAN": -0.91, "PBEsol": -0.82, "RPBE": -0.86}, "barrier_of_the_host's_own_atom_eV": {"r²SCAN": 1.09, "PBEsol": 0.97, "RPBE": 1.02}, "vacancy's_formation_energy_with_no_guest_eV": {"r²SCAN": 2.67, "PBEsol": 2.96, "RPBE": 2.54}, "log10_of_the_hop's_rate_per_s": {"100 °C": {"r²SCAN": 3.9, "PBEsol": 4.8, "RPBE": 4.5, "spread": 0.9}, "400 °C": {"r²SCAN": 8.2, "PBEsol": 8.7, "RPBE": 8.5, "spread": 0.5}}, "in_r²SCAN": {"with_no_vacancy": {"distance_from_the_site_Å": 0.0, "neighbours": {"B": {"count": 9, "shortest_Å": 2.25, "mean_Å": 2.35}, "Ta": {"count": 9, "shortest_Å": 2.87, "mean_Å": 3.34}}, "charge_e": 1.65, "volume_Å³": 11.2, "moment_μB": 0.0}, "at_the_start": {"neighbours": {"B": {"count": 9, "shortest_Å": 2.27, "mean_Å": 2.39}, "Ta": {"count": 7, "shortest_Å": 3.13, "mean_Å": 3.33}}, "charge_e": 1.75, "volume_Å³": 12.1, "moment_μB": 0.0, "atoms_near": "B -1.27 0.51 1.81; B -0.68 -1.66 -1.45; B 2.17 -0.57 -0.67; B 0.22 1.29 1.99; B -1.92 0.83 -1.19; B 0.98 -1.08 -1.92; B -1.44 -1.94 -0.01; B -1.69 -1.10 1.42; B -0.76 1.95 -1.31; Ta 2.59 -0.11 1.75; Ta -0.69 0.35 -3.04; Ta 1.01 -2.95 -0.51; Ta -1.94 2.43 0.70; B 1.30 -2.39 1.77; B 3.17 0.99 -0.39; Ta -0.16 -0.95 3.21; B 1.81 2.10 1.89; B 0.38 2.41 -2.42; B -3.42 0.94 -0.53"}, "at_the_top": {"neighbours": {"B": {"count": 10, "shortest_Å": 2.32, "mean_Å": 2.52}, "Ta": {"count": 6, "shortest_Å": 3.03, "mean_Å": 3.28}}, "charge_e": 1.77, "volume_Å³": 12.6, "moment_μB": 0.0, "atoms_near": "B -1.37 1.41 -1.23; B -0.35 0.79 2.18; B 1.82 -1.36 -0.61; B 0.47 -1.66 -1.73; B -2.29 0.11 -0.95; B -1.19 -1.87 -1.17; B -1.72 -0.13 1.86; B 2.66 0.26 -0.23; B -0.02 1.74 -2.16; B 1.27 1.43 2.02; Ta 2.16 -0.84 1.96; Ta 1.93 0.20 -2.46; Ta -1.14 -0.23 -2.91; Ta -2.44 1.81 0.88; B -1.93 -2.52 0.17; B -2.22 -1.73 1.63; Ta 0.43 -3.46 -0.24"}, "moving_most_across_the_top": "the guest", "at_the_end": {"neighbours": {"B": {"count": 9, "shortest_Å": 2.32, "mean_Å": 2.46}, "Ta": {"count": 8, "shortest_Å": 3.02, "mean_Å": 3.3}}, "charge_e": 1.74, "volume_Å³": 12.1, "moment_μB": 0.0}, "jump_Å": 2.39, "neighbours_left_behind": 9, "other_atoms_that_moved_over_1_Å": [], "band": [[0.0, 0.0], [0.0, -0.01], [0.3, 0.26], [0.8, 0.72], [1.2, 0.5], [1.6, 0.26], [2.1, -0.28], [2.4, -0.48]], "band's_warnings": ["neb_end_point"], "moved_with_spin": false, "rise_in_the_cell's_pressure_from_start_to_top_GPa": -0.43, "estimated_change_at_a_relaxed_volume_eV": {"barrier": -0.01}}}], "run_times": ["r²SCAN relaxations and elastic bands in our DFT code, for a hop into a vacancy, 4 runs (119 atoms): 23 to 34 s each on one H200.", "searches for lower electronic states, and single points in r²SCAN, PBEsol and RPBE, in our DFT code, 7 runs (119 to 120 atoms): 27 to 85 s each on one H200.", "a search for paths on the learned potential PET-MAD-S 1.6, 4 runs (119 atoms): 426 to 852 s each on 4 vCPUs (AMD EPYC, Intel Xeon).", "r²SCAN relaxations and elastic bands in our DFT code, for a hop into a vacancy, 4 runs (119 atoms): 22 to 25 s each on one H100.", "searches for lower electronic states, and single points in r²SCAN, PBEsol and RPBE, in our DFT code, 8 runs (119 to 120 atoms): 28 to 72 s each on one H100.", "r²SCAN relaxations in our DFT code, of a guest on the host's site, 4 runs (120 atoms): 112 to 141 s each on 8 vCPUs (AMD EPYC 9755).", "r²SCAN relaxation of an element's crystal in our DFT code, 2 runs (1 to 2 atoms): 11 to 15 s each on 8 vCPUs (AMD EPYC).", "PBEsol relaxation of an element's crystal in our DFT code, 2 runs (1 to 2 atoms): 8 to 10 s each on 8 vCPUs (AMD EPYC).", "RPBE relaxation of an element's crystal in our DFT code, 2 runs (1 to 2 atoms): 9 to 11 s each on 8 vCPUs (AMD EPYC)."]}